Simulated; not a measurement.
{"formula": "K2CuP2O7", "space_group": "Pnma", "property": "orbital make-up of the electronic states", "method": {"name": "r²SCAN+U (U = 3 eV on Cu), with Löwdin's projections of the states", "program": "our DFT code", "known_error": "In our tests on eleven compounds of Cr to Ni, VASP's U, which acts on other orbitals than our DFT code's, gave the d states 1 to 9 points more of the valence edge, in one made the lowest empty state another band's, and moved the d states' centre up by up to 0.4 eV and the anion's p down by up to 0.6 in the five where those were compared, while another choice of orbitals often changes a share by 10 to 60% of itself."}, "notes": ["Our DFT code projects the states on free atoms' orbitals, made orthogonal by Löwdin's method, and our own script averages over energy, so counts and shares are approximate.", "A shell's centre is the mean energy of the middle 80% of its filled states, over all its element's atoms, and its marks are the means around their 10% and 90% points. Its count includes its share of the bonds, so a formally empty shell has one too.", "What a shell has below the lowest energy that is counted, as in the 2s bands of N, O and F, is left out, so its count can be short.", "Energies are from the valence-band top, and states are counted down to −12 eV, or −17 for K 3p. A shell may have gaps between its marks, so its centre is a mean and needn't be a level. Weight in a distant band can pull a mark far out, and the centre too.", "The U lowers the filled states of the shell that it acts on and raises the empty ones, so these figures depend on its size.", "The shares of the highest filled and the lowest empty state are means over any states that are degenerate with them. Those within 0.3 eV can differ, since a flatter band nearby can outweigh that state.", "The rest of the states lies in shells that aren't named, such as most elements' outer s, or in no orbital, as between the atoms. Most metals' empty p shells aren't projected on, so their neighbours' counts and shares take in part of that weight.", "The remaining notes are on the crystal's structure and ground state.", "In our tests on ten oxides and oxychlorides of divalent Cu, the gap in r²SCAN with a U missed measured ones by 0.4 eV on average, and was from 1.0 too narrow to 0.4 too wide.", "r²SCAN+U can choose the wrong magnetic order, or give one to a crystal that really has none."], "caution": "The crystal's structure or ground state is in some doubt; see the notes after the results.", "structure": {"cell": {"a": 14.243, "b": 5.279, "c": 9.507}, "sites": [["K", "4c", 0.0885, 0.25, 0.1296], ["K", "4c", 0.2955, 0.25, 0.8684], ["Cu", "4c", 0.329, 0.25, 0.2423], ["P", "4c", 0.0538, 0.25, 0.7707], ["P", "4c", 0.193, 0.25, 0.5599], ["O", "4c", 0.0832, 0.25, 0.6049], ["O", "4c", 0.1963, 0.25, 0.4018], ["O", "4c", 0.4492, 0.25, 0.7228], ["O", "8d", 0.0984, 0.0124, 0.8365], ["O", "8d", 0.2347, 0.0087, 0.625]], "relaxed_in": "r²SCAN+U (U = 3 eV on Cu)", "starting_structure": "a calculated one from the Materials Project"}, "values": {"filled_shells": {"K 3p": {"electrons_per_atom": 6.0, "centre_eV": -11.01, "lower_mark_eV": -11.2, "upper_mark_eV": -10.8}, "Cu 3d": {"electrons_per_atom": 9.2, "centre_eV": -3.18, "lower_mark_eV": -5.3, "upper_mark_eV": -1.3}, "P 3p": {"electrons_per_atom": 1.1, "centre_eV": -5.09, "lower_mark_eV": -8.5, "upper_mark_eV": -2.1}, "O 2p": {"electrons_per_atom": 5.1, "centre_eV": -2.75, "lower_mark_eV": -6.5, "upper_mark_eV": -0.5}}, "shares_within_0.3_eV_of_the_valence_band_top_percent": {"O 2p": 93, "Cu 3d": 5, "the rest": 2}, "shares_within_0.3_eV_of_the_conduction_band_bottom_percent": {"Cu 3d": 69, "O 2p": 23, "P 3p": 1, "the rest": 6}, "shares_of_the_highest_filled_state_percent": {"O 2p": 96, "Cu 3d": 3, "the rest": 1}, "shares_of_the_lowest_empty_state_percent": {"Cu 3d": 70, "O 2p": 22, "P 3p": 1, "the rest": 6}}, "ground_state": {"method": "r²SCAN+U", "program": "our DFT code", "energy_above_hull_meV_per_atom": 0, "magnetic_order": "antiferromagnetic"}, "notes_on_the_results": {"notes": ["The highest energy at which K 3p holds most of the states is −10.77 eV, and the next band begins 1.35 eV above that.", "The remaining notes are on the crystal's structure and ground state.", "The electrons with a U may settle in several states, and this is the lowest that a search found in this cell."]}, "run_times": {"this_property": ["Our DFT code, r²SCAN+U single point with density of states (96 atoms, 3×3×3 k-mesh, 144-point k-mesh for the density of states, spin-polarised): 9.3 min on 16 vCPUs (AMD EPYC)."]}}